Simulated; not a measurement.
{"material": "amorphous SiO₂/largely crystalline HfO₂ with an oxide layer of 75% Pr and 25% P", "family": "dipole layers between amorphous silica and largely crystalline hafnia", "design": {"dopant": "Pr", "codopant": "P", "share": 25}, "added_cations_1e14_per_cm2": {"P": 1.81, "Pr": 5.44}, "method": "Learned potentials made this structure. NEP89 quenched the two films, and PET-MAD relaxed them, and then, with every mass set to 25 u, melted the middle of the stack at 5000 K, held it at 3200 K for 4.5 ps, cooled it to 1400 K in 9 ps and then to 100 K, and relaxed it. r²SCAN in our DFT code at 500 eV (PAW, Γ point, dipole correction) then relaxed it for up to 12 steps, towards 0.12 eV/Å. Atoms tagged 0 stayed where the potentials put them, and those tagged 2 moved as one body. The undoped stacks' and crystalline oxides' values were calculated beforehand in our DFT code, with the same PAW files. A threshold shift is the vacuum step of a blank, which is the same stack with a layer of HfO₂, less this stack's. The learned potential is poor for open 4f shells, so it melted La in place of Pr, and only the DFT relaxation tells the two apart. There Pr is trivalent, with its 4f electrons held in the core, so their levels are left out of the gap. In trials with P alone, no chain of bonds joined the silica to the hafnia in 3 of 16 cells. The shift of such a cell is that of two separate faces with the oxide between them, and not of a bonded gate stack.", "check_against_measurements": "This method missed its check: for six elements, differences between mean shifts were 0.32 V off, where 0.25 was allowed and predicting no change gives 0.44. That supports a large change's direction, and not its size. The other quantities are unchecked. No measured shift was compared for P. No measured shift was compared for Pr.", "limits": "There is no silicon channel, gate metal or fixed charge, and the layer was put at the interface by hand. The potentials have no explicit long-range electrostatics. PET-MAD's energies favour large dipoles more than r²SCAN's do, so it probably exaggerates differences between layers. The slab's free faces can set its gap. The melt's height is fixed by an assumed volume for each oxide, which the added thickness mostly repeats.", "note": "This is one small glass. Its step scatters from glass to glass by 0.6 to 1.2 V, depending on the layer, so only the mean of many is a prediction. A state's shares are as our DFT code divides it among the atoms, and another division would give other shares.", "caution": "Some of these results are doubtful; see the notes after them.", "zero_of_the_shifts": "The blank only adds HfO₂ to HfO₂, which should shift nothing, yet its vacuum step lies 0.26 ± 0.05 V from that of the stack with no layer, for an unknown cause. So the zero of these shifts is unsure by about that much, and those from the blank were mostly more negative than the measured ones.", "threshold_shift_of_all_cells_V": {"mean": -0.484, "standard_error": 0.085, "cells": 127, "mean_from_the_stack_with_no_layer": -0.223}, "r2SCAN": {"vacuum_step_hafnia_less_silica_eV": -0.414, "slab_gap_eV": 4.188, "highest_filled_state_shares": {"O": 0.95, "Si": 0.0, "Hf": 0.05, "Pr": 0.0, "P": 0.0}, "lowest_empty_state_shares": {"O": 0.45, "Si": 0.0, "Hf": 0.51, "Pr": 0.03, "P": 0.0}, "threshold_shift_V": -0.731, "largest_force_left_eV_per_angstrom": 0.141, "dopants": {"P": {"effective_coordination_number": 3.98, "oxygen_bond_angstrom": 1.544, "share_of_its_oxygens_on_Si": 0.0, "share_of_its_oxygens_on_Hf": 0.5}, "Pr": {"effective_coordination_number": 5.76, "oxygen_bond_angstrom": 2.427, "share_of_its_oxygens_on_Si": 0.43, "share_of_its_oxygens_on_Hf": 0.53}}, "Si_O_Si_bridges": 44, "oxygens_on_one_Si": 8, "O_O_bonds": 0}, "structure_from_the_learned_potentials": {"cell_angstrom": [10.5, 10.5, 30.0], "elements": "O O O O O O O O O Si O O Si Si O Si Si Si O O O O O O O Si O O O O O Si O O O O O O O O O O Si Si Si O Si O O O Si O O O Si Si O O Si Si Si O Si O Si Si O O Si O Si Si O Hf O O Hf Hf Hf O O Hf Hf O O O O Hf O O O O Hf Hf Hf Hf Hf O O O O Hf Hf O O O Hf O Hf O O O Hf Hf O O Hf O O Hf O Hf O O O Hf Hf O O O O O O Hf O O O O O O O O O O O Pr O O O O O P Pr O O Pr Pr O Pr O O O O O Pr P", "tags": "0110111011010100010100100010011100100001110011011111110100010000010011112111221212211112112211111122211222221222112122222212122111112212221211111111111111111111111111", "positions_angstrom": [[2.528, 2.356, 8.009], [2.87, 7.502, 11.254], [9.134, 10.41, 11.101], [9.384, 2.866, 5.737], [1.986, 1.37, 12.748], [2.869, 3.679, 11.719], [9.262, 1.35, 13.424], [5.701, 1.542, 8.395], [4.946, 1.581, 10.885], [1.676, 7.691, 10.172], [9.777, 0.232, 6.006], [9.44, 6.246, 12.566], [1.121, 2.605, 8.783], [9.608, 2.953, 13.341], [4.651, 5.591, 5.467], [5.046, 5.304, 8.621], [5.757, 1.38, 6.782], [9.771, 9.327, 10.05], [10.267, 6.33, 7.822], [8.386, 3.693, 12.645], [6.161, 8.542, 8.124], [0.676, 4.146, 8.627], [4.974, 7.662, 12.672], [8.3, 8.687, 6.455], [2.06, 7.514, 8.607], [2.782, 2.344, 6.391], [3.207, 9.627, 12.657], [6.246, 7.569, 5.681], [6.214, 5.723, 7.589], [0.87, 6.365, 10.628], [0.899, 9.124, 10.28], [9.812, 6.376, 11.04], [2.756, 3.814, 5.703], [6.211, 10.37, 6.307], [7.158, 2.87, 10.444], [10.495, 1.789, 7.942], [9.468, 9.701, 8.461], [2.093, 6.323, 6.298], [4.251, 1.66, 6.169], [4.564, 9.107, 10.324], [1.24, 2.104, 10.3], [6.88, 8.139, 10.637], [6.706, 8.83, 6.627], [8.045, 3.649, 6.323], [4.006, 8.572, 11.77], [6.556, 5.344, 11.706], [3.29, 5.213, 6.285], [6.9, 0.689, 12.439], [0.38, 3.322, 12.452], [4.938, 6.604, 9.593], [3.011, 0.439, 13.557], [5.146, 3.968, 9.548], [5.862, 3.153, 12.705], [9.28, 7.841, 10.507], [1.117, 7.121, 7.336], [7.076, 3.839, 11.783], [1.428, 1.684, 5.742], [7.371, 4.934, 5.495], [9.78, 4.975, 8.588], [1.68, 2.634, 11.782], [6.162, 5.963, 5.984], [6.855, 2.518, 6.346], [9.676, 9.382, 6.89], [8.59, 4.231, 7.763], [10.389, 1.69, 6.31], [5.695, 8.126, 9.62], [3.717, 4.89, 7.816], [0.492, 8.458, 6.645], [5.555, 1.578, 12.406], [9.149, 5.25, 10.05], [5.731, 2.443, 9.737], [8.459, 0.164, 12.596], [3.549, 9.099, 24.533], [1.504, 7.259, 20.454], [2.636, 0.21, 15.094], [3.648, 5.978, 20.703], [1.8, 2.698, 24.103], [1.8, 7.947, 24.1], [8.838, 9.446, 20.078], [7.052, 6.658, 24.469], [7.678, 5.837, 18.42], [3.549, 5.283, 23.002], [5.3, 7.946, 24.101], [10.155, 7.944, 20.691], [0.273, 7.195, 16.405], [10.426, 4.337, 17.354], [7.545, 3.13, 17.11], [0.053, 0.033, 23.002], [10.218, 0.126, 20.921], [8.794, 0.661, 18.824], [0.048, 3.848, 24.526], [5.299, 9.413, 22.713], [2.407, 1.492, 19.674], [3.532, 5.287, 18.75], [5.519, 0.868, 20.251], [10.21, 5.331, 15.708], [5.63, 6.972, 20.491], [4.475, 9.502, 16.889], [0.051, 6.659, 24.469], [3.551, 1.408, 24.475], [1.8, 4.162, 22.711], [8.992, 1.85, 20.432], [9.041, 8.148, 16.62], [8.802, 9.417, 22.709], [1.802, 1.436, 22.521], [8.803, 6.688, 22.515], [8.8, 2.696, 24.096], [0.051, 9.1, 24.527], [7.071, 3.897, 18.798], [7.047, 3.847, 24.522], [5.297, 1.434, 22.515], [7.051, 1.407, 24.466], [8.704, 6.43, 20.15], [0.514, 4.202, 19.237], [5.3, 6.685, 22.518], [9.039, 8.036, 18.568], [5.298, 2.697, 24.096], [8.799, 4.165, 22.708], [8.806, 1.437, 22.513], [0.049, 5.282, 23.001], [1.802, 6.684, 22.518], [7.05, 0.031, 23.0], [2.116, 0.79, 17.894], [3.55, 3.85, 24.529], [4.954, 6.907, 18.663], [7.049, 5.282, 23.001], [3.55, 0.032, 23.007], [4.391, 1.738, 18.875], [6.454, 0.503, 16.664], [6.859, 2.424, 20.165], [6.832, 8.526, 16.818], [1.6, 5.989, 18.882], [1.803, 9.411, 22.709], [8.801, 7.949, 24.097], [0.474, 2.298, 19.921], [3.55, 6.657, 24.473], [0.05, 1.408, 24.473], [5.298, 4.164, 22.707], [3.627, 0.31, 20.862], [7.05, 9.098, 24.526], [5.227, 4.382, 18.086], [9.738, 3.457, 14.869], [4.204, 5.256, 14.595], [0.042, 5.481, 20.81], [4.512, 1.16, 13.579], [4.036, 1.584, 16.548], [7.316, 0.082, 20.954], [2.105, 8.658, 19.28], [7.366, 7.958, 20.552], [8.438, 9.365, 13.514], [6.883, 5.433, 20.814], [3.032, 5.064, 15.578], [7.439, 7.462, 12.666], [1.667, 5.342, 14.934], [5.995, 9.826, 18.864], [4.212, 5.36, 12.131], [6.075, 6.188, 16.669], [3.347, 6.08, 16.741], [8.894, 1.459, 16.509], [3.041, 3.67, 16.211], [8.978, 3.832, 19.698], [8.39, 6.391, 15.604], [9.953, 9.858, 16.43], [2.542, 3.566, 19.326], [1.909, 9.054, 17.063], [5.931, 9.708, 17.319]]}, "structure_after_r2SCAN": {"cell_angstrom": [10.5, 10.5, 30.0], "elements": "O O O O O O O O O Si O O Si Si O Si Si Si O O O O O O O Si O O O O O Si O O O O O O O O O O Si Si Si O Si O O O Si O O O Si Si O O Si Si Si O Si O Si Si O O Si O Si Si O Hf O O Hf Hf Hf O O Hf Hf O O O O Hf O O O O Hf Hf Hf Hf Hf O O O O Hf Hf O O O Hf O Hf O O O Hf Hf O O Hf O O Hf O Hf O O O Hf Hf O O O O O O Hf O O O O O O O O O O O Pr O O O O O P Pr O O Pr Pr O Pr O O O O O Pr P", "tags": "0110111011010100010100100010011100100001110011011111110100010000010011112111221212211112112211111122211222221222112122222212122111112212221211111111111111111111111111", "positions_angstrom": [[2.528, 2.356, 8.009], [2.941, 7.565, 11.258], [9.166, 10.378, 11.127], [9.384, 2.866, 5.737], [2.166, 1.447, 12.476], [2.97, 3.769, 11.374], [9.408, 1.458, 13.32], [5.701, 1.542, 8.395], [5.041, 1.586, 10.893], [1.734, 7.713, 10.18], [9.777, 0.232, 6.006], [9.625, 6.201, 12.66], [1.121, 2.605, 8.783], [9.753, 3.07, 13.158], [4.651, 5.591, 5.467], [5.046, 5.304, 8.621], [5.757, 1.38, 6.782], [9.786, 9.304, 10.061], [10.267, 6.33, 7.822], [8.57, 3.692, 12.302], [6.161, 8.542, 8.124], [0.676, 4.146, 8.627], [5.123, 7.732, 12.614], [8.3, 8.687, 6.455], [2.06, 7.514, 8.607], [2.782, 2.344, 6.391], [3.34, 9.676, 12.677], [6.246, 7.569, 5.681], [6.214, 5.723, 7.589], [0.973, 6.363, 10.646], [0.92, 9.124, 10.264], [9.94, 6.338, 11.102], [2.756, 3.814, 5.703], [6.211, 10.37, 6.307], [7.207, 2.908, 10.298], [10.495, 1.789, 7.942], [9.468, 9.701, 8.461], [2.093, 6.323, 6.298], [4.251, 1.66, 6.169], [4.606, 9.142, 10.297], [1.18, 2.079, 10.266], [6.975, 8.247, 10.553], [6.706, 8.83, 6.627], [8.045, 3.649, 6.323], [4.098, 8.625, 11.762], [6.695, 5.42, 11.594], [3.29, 5.213, 6.285], [7.01, 0.766, 12.483], [0.583, 3.461, 12.377], [4.969, 6.616, 9.6], [3.086, 0.573, 13.422], [5.152, 3.982, 9.553], [6.004, 3.246, 12.61], [9.356, 7.819, 10.652], [1.117, 7.121, 7.336], [7.181, 3.901, 11.62], [1.428, 1.684, 5.742], [7.371, 4.934, 5.495], [9.78, 4.975, 8.588], [1.804, 2.74, 11.614], [6.162, 5.963, 5.984], [6.855, 2.518, 6.346], [9.676, 9.382, 6.89], [8.59, 4.231, 7.763], [10.389, 1.69, 6.31], [5.738, 8.155, 9.619], [3.717, 4.89, 7.816], [0.492, 8.458, 6.645], [5.67, 1.661, 12.399], [9.226, 5.272, 10.08], [5.75, 2.454, 9.712], [8.561, 0.232, 12.622], [3.477, 9.619, 23.953], [1.389, 7.79, 19.913], [2.49, 0.527, 14.883], [3.592, 6.441, 20.186], [1.728, 3.218, 23.523], [1.729, 8.467, 23.52], [8.734, 9.962, 19.432], [6.98, 7.178, 23.889], [7.495, 6.367, 17.841], [3.477, 5.803, 22.422], [5.228, 8.466, 23.521], [10.034, 8.463, 20.031], [0.111, 7.738, 15.61], [10.306, 5.09, 16.766], [7.314, 3.683, 16.533], [-0.018, 0.554, 22.422], [10.122, 0.64, 20.324], [8.691, 1.226, 18.261], [-0.024, 4.369, 23.946], [5.227, 9.934, 22.133], [2.271, 2.044, 19.248], [3.413, 5.797, 18.248], [5.437, 1.384, 19.72], [10.085, 5.871, 14.993], [5.546, 7.502, 19.92], [4.352, 10.001, 16.415], [-0.021, 7.179, 23.889], [3.48, 1.929, 23.895], [1.729, 4.682, 22.131], [8.891, 2.394, 19.88], [8.915, 8.741, 15.869], [8.731, 9.937, 22.129], [1.73, 1.956, 21.941], [8.732, 7.208, 21.935], [8.728, 3.216, 23.516], [-0.021, 9.621, 23.947], [6.924, 4.419, 18.244], [6.976, 4.367, 23.942], [5.225, 1.954, 21.935], [6.98, 1.927, 23.886], [8.6, 6.953, 19.498], [0.393, 4.759, 18.624], [5.228, 7.205, 21.937], [8.918, 8.583, 17.872], [5.227, 3.217, 23.516], [8.728, 4.686, 22.128], [8.734, 1.958, 21.933], [-0.022, 5.802, 22.421], [1.731, 7.204, 21.938], [6.979, 0.551, 22.42], [2.001, 1.304, 17.495], [3.478, 4.37, 23.948], [4.803, 7.439, 18.121], [6.977, 5.803, 22.421], [3.478, 0.552, 22.426], [4.283, 2.322, 18.432], [6.335, 0.996, 16.106], [6.765, 2.95, 19.623], [6.683, 9.015, 16.217], [1.508, 6.559, 18.325], [1.731, 9.931, 22.129], [8.73, 8.469, 23.517], [0.349, 2.876, 19.41], [3.478, 7.178, 23.893], [-0.021, 1.928, 23.892], [5.226, 4.684, 22.126], [3.552, 0.811, 20.332], [6.979, 9.619, 23.946], [5.076, 4.895, 17.543], [9.734, 3.713, 14.62], [4.185, 5.438, 14.24], [-0.072, 5.991, 20.226], [4.58, 1.299, 13.539], [3.898, 2.056, 16.196], [7.252, 0.609, 20.382], [2.079, 9.201, 18.856], [7.29, 8.478, 19.947], [8.515, 9.463, 13.614], [6.803, 5.962, 20.24], [2.901, 5.426, 15.125], [7.546, 7.505, 12.593], [1.634, 5.762, 14.336], [5.955, 10.348, 18.307], [4.324, 5.432, 11.929], [5.897, 6.688, 16.145], [3.222, 6.52, 16.193], [8.69, 1.959, 16.059], [2.773, 4.068, 15.803], [8.863, 4.361, 19.054], [8.162, 6.852, 14.964], [9.925, 10.395, 15.99], [2.404, 4.102, 18.799], [1.682, 9.576, 16.636], [5.818, 10.194, 16.769]]}, "notes_on_the_results": {"known_limit": "Where our DFT code holds a lanthanide's 4f shell in the core, it uses pslibrary's PAW files with an added f projector. That projector was set by agreement with VASP, so a repeat in VASP isn't wholly independent. "}, "run_times": ["melt and quench of 2 cells with the learned potential PET-MAD, 64 runs (166 atoms): 2,110 to 5,185 s each on 4 vCPUs (AMD EPYC, Intel Xeon).", "r²SCAN relaxation in our DFT code, 127 runs (166 atoms): 153 to 1,042 s each on 16 vCPUs (AMD EPYC, Intel Xeon).", "HSE06 single point in our DFT code, 4 runs (166 atoms): 473 to 722 s each on 16 vCPUs (AMD EPYC)."]}